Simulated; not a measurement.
{"formula": "CoSn", "space_group": "P6/mmm", "property": "surface energy and work function", "of": {"face": "(1 0 -1 0)", "termination": "half a plane of CoSn, with Sn at 1.51 Å beneath it as cut"}, "method": {"name": "r²SCAN on a slab", "program": "dft", "known_error": "In our r²SCAN tests on four faces of Fe and Ni, work functions were 0.25 to 1.0 eV too low, and Fe's mean surface energy matched measurement; other magnets' are untested."}, "notes": ["The slab was started in the crystal's magnetic order, and no other was tried at the face.", "The surface stress is rough: in our test on one face of a metal, it went from 0.8 to 1.9 N/m with the mesh and the thickness.", "The moments are sizes, for each element's outermost atoms, however deep those lie. Each is within a sphere whose radius is about 0.4 of its atom's shortest bond, so a change in that bond at the face changes the value by that alone.", "The cut leaves half of one plane on each side, and a face that ends in a whole plane can have very different values.", "The cut breaks 17.6 Co–Sn (2.59 to 2.65 Å), 8.8 Co–Co (2.59 to 2.65 Å) and 4.4 Sn–Sn (3.03 Å) bonds per nm², for the two new faces together.", "The slab is bare and stoichiometric. A learned potential (PET-OMat) chose its cut and starting positions, from which r²SCAN relaxed it. A reconstruction may have been missed, and no other thickness was tried.", "The values leave out spin–orbit coupling.", "The remaining notes are on the crystal's structure and ground state.", "r²SCAN puts the magnetic metals Cr, Fe and Co too low in energy beside many of their compounds, so one that has been made can seem unstable, most of all where that element is among its competing phases. r²SCAN puts grey tin, the reference for Sn, about 0.1 eV per atom too far below white tin, the metal (against the real difference in Mehl et al., arXiv:2010.07168). So a metal's formation energy can be about 0.1 eV too high for each Sn atom, as our fit to measured intermetallics also finds, with a wide scatter. That changes its energy above the hull only where elemental Sn is a competing phase.", "r²SCAN can give a metal moments that are too large, or that the real one lacks, and can choose the wrong order."], "caution": "The crystal's structure or ground state is in some doubt; see the notes after the results.", "structure": {"cell": {"a": 5.256, "c": 4.289}, "sites": [["Co", "3f", 0.5, 0, 0], ["Sn", "1a", 0, 0, 0], ["Sn", "2d", "1/3", "2/3", 0.5]], "relaxed_in": "r²SCAN", "starting_structure": "a calculated one from the Materials Project", "slab": {"atoms": 36, "thickness_A": 13.5, "surface_cell": {"a": 5.3, "b": 8.58, "gamma": 90.0}}}, "values": {"surface_energy_J_per_m2": 1.17, "work_function_eV": 4.35, "tensile_surface_stress_averaged_over_directions_N_per_m": 1.6, "outer_atoms_move_out_from_slab_middle_A": {"Co": -0.16, "Sn": 0.01}, "moment_within_spheres_of_topmost_atoms_μB": {"Co": 1.29}, "their_moment_within_spheres_in_the_crystal_μB": {"Co": 1.1}}, "ground_state": {"method": "r²SCAN", "program": "dft", "energy_above_hull_meV_per_atom": 52, "magnetic_order": "antiferromagnetic"}, "notes_on_the_results": {"notes": ["Another cut of this face gives 1.26 J/m², as the mean of its two sides.", "The remaining notes are on the crystal's structure and ground state.", "Learned potentials relaxed some other structures of this formula and put them higher, and DFT didn't calculate them, so one may still be lower.", "A non-collinear magnetic order, of which none was calculated, is likely to be lower.", "In its magnetic order, a distortion strains the crystal by up to 1.6% and shifts atoms by up to 0.02 Å, which is averaged out in the structure that is given."]}, "run_times": {"this_property": ["The learned potential PET-OMat, first guess at the structure, which DFT may not use (12 atoms): 9 s on 4 vCPUs (Intel Xeon).", "The learned potential PET-OMat, screening and relaxations of candidate slabs, 3 runs (at most 96 atoms): from 48 s (1 face) to 2.2 min (12 faces) on 16 vCPUs (Intel Xeon), summing to 3.8 min.", "r²SCAN relaxation in a fixed cell, with its SCF unconverged, 4 runs (spin-polarised, cell with vacuum): from 15 min (36 atoms, 35 k-points) to 62 min (48 atoms, 21 k-points) on 16 vCPUs, summing to 2.0 h.", "r²SCAN relaxation in a fixed cell, 3 runs (spin-polarised, cell with vacuum): from 42 min (24 atoms, 49 k-points, 5 steps) to 4.0 h (48 atoms, 21 k-points, 13 steps) on 16 vCPUs (AMD EPYC), summing to 5.9 h.", "r²SCAN relaxation in a fixed cell, 3 runs (spin-polarised, cell with vacuum): from 67 min (36 atoms, 35 k-points, 5 steps) to 3.7 h (48 atoms, 21 k-points, 6 steps) on 32 vCPUs, summing to 6.1 h.", "r²SCAN single point, with its SCF unconverged, 5 runs (spin-polarised): from 9.0 min (12 atoms, 1,155 k-points) to 45 min (36 atoms, 77 k-points, cell with vacuum) on 16 vCPUs (AMD EPYC), summing to 1.8 h.", "r²SCAN single point, with its SCF unconverged, 2 runs (48 atoms, 55 k-points, spin-polarised, cell with vacuum): 47 min to 1.7 h each on 32 vCPUs (AMD EPYC).", "r²SCAN single point, 7 runs (spin-polarised): from 12 min (12 atoms, 1,155 k-points) to 60 min (36 atoms, 77 k-points, cell with vacuum) on 32 vCPUs, summing to 3.7 h.", "r²SCAN single point, 4 runs (12 atoms, spin-polarised): from 61 s (968 k-points) to 4.7 min (1,155 k-points) on 16 vCPUs (AMD EPYC), summing to 10 min.", "r²SCAN single point, out of memory (48 atoms, 55 k-points, spin-polarised, cell with vacuum): 5 s on 32 vCPUs (AMD EPYC).", "Together these used 554 vCPU-hours.", "These runs were for 6 cuts of its faces together."]}}